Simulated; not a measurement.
{"formula": "AgVO2(IO3)2", "space_group": "Pccn", "property": "a calculation that gave no result", "of": "relaxed structure and ground state", "method": {"name": "LAK", "program": "VASP 6.6.1", "in_general": "The crystal is relaxed with density functional theory in VASP, a plane-wave PAW code, using LAK, a meta-GGA functional, with spin. DFT starts from a learned potential's guess (PET-MAD or PET-OMat) where that lies near the starting structure, and from the starting structure too where the guess goes far. A few collinear magnetic orders are tried wherever a moment survives, and the relaxation keeps the starting symmetry unless such an order lowers it. All this is at 0 K, for perfectly ordered crystals, without zero-point energy, spin–orbit coupling, a Hubbard U or long-range dispersion forces. VASP gives the energies, forces and stresses, and our own optimiser moves the atoms and the cell, with the stress corrected for the finite cutoff."}, "notes": ["Its times may leave out other runs that it had begun."], "structure": {"relaxed_in": null, "starting_structure": "a measured one from the Crystallography Open Database", "before_relaxation": {"space_group": "Pccn", "cell": {"a": 10.709, "b": 17.599, "c": 14.286}, "sites": [["Ag", "8e", 0.2408, 0.135, 0.2419], ["Ag", "8e", 0.2472, 0.1305, 0.0127], ["V", "8e", 0.2363, 0.605, 0.2347], ["V", "8e", 0.2375, 0.6113, 0.9906], ["I", "8e", 0.0036, 0.5125, 0.3763], ["I", "8e", 0.014, 0.217, 0.6242], ["I", "8e", 0.0176, 0.7065, 0.6231], ["I", "8e", 0.0403, 0.0181, 0.3755], ["O", "8e", 0.0689, 0.1196, 0.6229], ["O", "8e", 0.0716, 0.1034, 0.1226], ["O", "8e", 0.1015, 0.1341, 0.8796], ["O", "8e", 0.1036, 0.1126, 0.3793], ["O", "8e", 0.107, 0.2466, 0.7253], ["O", "8e", 0.1085, 0.6657, 0.7213], ["O", "8e", 0.1101, 0.2498, 0.0274], ["O", "8e", 0.112, 0.5272, 0.2759], ["O", "8e", 0.1161, 0.5231, 0.4722], ["O", "8e", 0.1189, 0.6729, 0.5283], ["O", "8e", 0.1263, 0.6679, 0.024], ["O", "8e", 0.1288, 0.5194, 0.9771], ["O", "8e", 0.1345, 0.5142, 0.778], ["O", "8e", 0.1404, 0.674, 0.2209], ["O", "8e", 0.242, 0.6294, 0.8755], ["O", "8e", 0.2495, 0.5663, 0.1263]]}}, "notes_on_the_results": {"notes": ["It was stopped before it finished."]}, "run_times": {"this_calculation": ["The learned potential PET-OMat, first guess at the structure, which DFT may not use (192 atoms): 44 s on 4 vCPUs (AMD EPYC).", "VASP, LAK single point, unfinished (192 atoms, 4 k-points, spin-polarised, light settings): 6.0 h on 16 vCPUs (AMD EPYC).", "VASP, LAK single point (192 atoms, 2 k-points, spin-polarised, light settings): 4.0 h on 16 vCPUs (AMD EPYC).", "The learned potential PET-OMat, finite-difference Hessian to precondition DFT's relaxation (192 atoms): 94 s on 4 vCPUs (AMD EPYC).", "VASP, LAK relaxation, unfinished (192 atoms, 2 k-points): 10 h on 32 vCPUs (AMD EPYC).", "Together these used 480 vCPU-hours."]}}